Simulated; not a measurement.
{"formula": "HgBiSb", "space_group": "I4mm", "property": "Mössbauer parameters", "of": {"nucleus": "121Sb"}, "method": {"name": "r²SCAN+rVV10", "program": "dft", "known_error": "In our tests its isomer shifts missed 16 measured ones by 0.5 mm/s on average, and its quadrupole couplings missed 83 measured ones of various elements, three of them Sb's, by 10% in the median."}, "notes": ["The parameters are for atoms at rest. Velocities are for the γ ray of 37.13 keV. The coupling is eQVzz, for the ground level's tabulated quadrupole moment Q of −543 mb (Stone, IAEA, INDC(NDS)-0833, 2021).", "The isomer shift is against InSb, from the density at the nucleus by a straight line that is fitted to the measured shifts of 16 sites. In our tests that line put InSb itself at +0.47 mm/s, and not at zero. How well it ranks similar crystals hasn't been tested.", "Spin–orbit coupling is left out, which can move the gradients at and beside Hg, Bi and Sb. In our tests it moved some heavy elements' by next to nothing, and Bi's in Bi₂Se₃ by over half."], "values": {"sites": {"Sb": {"isomer_shift_mm_per_s": -3.04, "quadrupole_coupling_mm_per_s": 3.32, "Vzz_1e21_V_per_m2": -7.58, "asymmetry": 0, "Vzz_axis": "along c (towards a neighbouring Bi)"}}}, "structure": {"cell": {"a": 3.163, "c": 18.144}, "sites": [["Hg", "2a", 0, 0, 0], ["Bi", "2a", 0, 0, 0.1766], ["Sb", "2a", 0, 0, 0.3424]], "relaxed_in": "r²SCAN+rVV10", "starting_structure": "a calculated one from the Alexandria database"}, "ground_state": {"method": "r²SCAN+rVV10", "program": "dft", "energy_above_hull_meV_per_atom": 101, "magnetic_order": "none"}, "notes_on_the_results": {"notes": ["By Löwdin's projections, Sb's valence shell holds 1.84 s and 3.29 p electrons, of which the p orbital along the axis of Vzz holds 1.17 electrons, and the two across it 1.06 each on average. These counts move charge from anions to cations, so they compare only between sites with like neighbours, and to about 0.03 electron. In our tests an imbalance of under 0.2 electron followed the gradient poorly. In a few test crystals an s electron was worth about −19 mm/s of shift, and a p electron +1."]}, "run_times": {"this_property": ["r²SCAN+rVV10 single point with electric field gradients (3 atoms, 12,500 k-points): 21 s on 16 vCPUs (AMD EPYC).", "r²SCAN+rVV10 single point with electric field gradients (3 atoms, 5,400 k-points): 37 s on 4 vCPUs (AMD EPYC).", "r²SCAN+rVV10 single point (3 atoms, 2,700 k-points): 32 s on 4 vCPUs (Intel Xeon).", "Together these used 10 vCPU-minutes."]}}